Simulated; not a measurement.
{"formula": "HfTi3Sb2", "space_group": "I4mm", "property": "plasma frequency and Fermi velocity", "method": {"name": "r²SCAN", "program": "The DFT code and BoltzTraP2 26.3.1", "known_error": "In our tests on 28 metals, its plasma frequencies missed the measured ones by 13% in the median and were mostly too high, most of all in the magnets Fe and FeSn, at 1.7 and 2.6 times the measured."}, "notes": ["BoltzTraP2 interpolated the bands from 387 irreducible k-points. The sums over the Fermi surface are at 300 K, without spin–orbit coupling. The plasma frequency is Drude's, unscreened. All electrons are taken to have one mean free path λ, which isn't calculated. Correlations that make electrons heavier are left out."], "values": {"plasma_frequency_eV": 3.27, "rms_fermi_velocity_1e5_m_per_s": 3.49, "resistivity_times_mean_free_path_1e-16_ohm_m2": 16.9, "lowest_plasma_frequency_eV": 2.3, "highest_plasma_frequency_eV": 3.66, "resistivity_times_mean_free_path_along_best_axis_1e-16_ohm_m2": 13.7, "resistivity_times_mean_free_path_along_worst_axis_1e-16_ohm_m2": 32.2}, "structure": {"cell": {"a": 3.941, "c": 15.1}, "sites": [["Hf", "2a", 0, 0, 0], ["Ti", "2a", 0, 0, 0.3513], ["Ti", "4b", 0, 0.5, 0.1774], ["Sb", "2a", 0, 0, 0.5414], ["Sb", "2a", 0, 0, 0.8116]], "relaxed_in": "r²SCAN", "starting_structure": "a calculated one, made by putting other elements into a structure from the Materials Project or the Crystallography Open Database and relaxing it with the learned potential PET-OMat"}, "ground_state": {"method": "r²SCAN", "program": "dft", "energy_above_hull_meV_per_atom": 22, "magnetic_order": "none"}, "notes_on_the_results": {"notes": ["The plasma frequency is 3.66 eV in the ab plane and 2.30 along c, with a root mean square of 3.27. On their own k-mesh, these sums have 0.66 states per eV and atom at the Fermi level.", "The resistivity times λ is 13.7 × 10⁻¹⁶ Ω m² in the ab plane and 32.2 along c, with a harmonic mean of 16.9."]}, "run_times": {"this_property": ["r²SCAN single point with band energies, 2 runs (6 atoms, 400 k-points): 14 s (bands at 65 k-points) and 22 s (bands at 161 k-points) on 4 vCPUs (AMD EPYC).", "r²SCAN single point with band energies, 3 runs (6 atoms, 400 k-points): from 12 s to 14 s (both of those: bands at 320 k-points) on 16 vCPUs (AMD EPYC), summing to 40 s.", "BoltzTraP2, band interpolation and Boltzmann transport, 3 runs (6 atoms, 6 bands): from 3 s (65 irreducible k-points) to 4 s (387 irreducible k-points) on 4 vCPUs (Intel Xeon), summing to 10 s.", "Together these used 14 vCPU-minutes."]}}